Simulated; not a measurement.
{"formula": "NaRa2NpO6", "space_group": "Fm-3m", "property": "Mössbauer parameters", "of": {"nucleus": "237Np"}, "method": {"name": "r²SCAN", "program": "dft", "known_error": "In our tests its isomer shifts missed 6 measured ones by 6 mm/s on average, of a range of 92."}, "notes": ["The parameters are for atoms at rest. They are calculated with harder PAW data than usual. Velocities are for the γ ray of 59.54 keV.", "The isomer shift is against NpAl₂, from the density at the nucleus by a straight line that is fitted to the measured shifts of 6 sites. So few sites, of which only one is in a metal, make the known error itself unsure. The one of Np(VI) was missed by 16 mm/s when it was left out of the fit.", "The values leave out spin–orbit coupling.", "The remaining notes are on the crystal's structure and ground state.", "Nearly all the compounds of Ra from which the hull is built are copies of like elements' compounds, so a missing competing phase is likelier than usual.", "Where empty 5f levels set the gap, that in r²SCAN can be far narrower than a hybrid functional's, and we haven't tested it against measurement.", "With spin–orbit coupling a gap in r²SCAN is usually too narrow, so it needn't be nearer the real one than the gap without."], "values": {"sites": {"Np": {"isomer_shift_mm_per_s": -85, "quadrupole_coupling_mm_per_s": 0}}}, "structure": {"cell": {"a": 8.684}, "sites": [["Na", "4a", 0, 0, 0], ["Ra", "8c", 0.25, 0.25, 0.25], ["Np", "4b", 0.5, 0.5, 0.5], ["O", "24e", 0.2684, 0, 0]], "relaxed_in": "r²SCAN", "starting_structure": "a guess, made by putting other elements into another crystal's structure, with its cell estimated from like compounds, by learned potentials and a fit to DFT's volumes"}, "ground_state": {"method": "r²SCAN", "program": "dft", "energy_above_hull_meV_per_atom": 0, "magnetic_order": "none"}, "run_times": {"this_property": ["r²SCAN single point with electric field gradients (10 atoms, 6×6×6 k-mesh, 800 eV cutoff): 20 s on 4 vCPUs (Intel Xeon)."]}}